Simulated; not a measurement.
{"material": "amorphous SiO₂/largely crystalline HfO₂ with an oxide layer of 75% Tb and 25% Sc", "family": "dipole layers between amorphous silica and largely crystalline hafnia", "design": {"dopant": "Sc", "codopant": "Tb", "share": 75}, "added_cations_1e14_per_cm2": {"Sc": 1.81, "Tb": 5.44}, "method": "Learned potentials made this structure. NEP89 quenched the two films, and PET-MAD relaxed them, and then, with every mass set to 25 u, melted the middle of the stack at 5000 K, held it at 3200 K for 4.5 ps, cooled it to 1400 K in 9 ps and then to 100 K, and relaxed it. r²SCAN in our DFT code at 500 eV (PAW, Γ point, dipole correction) then relaxed it for up to 12 steps, towards 0.12 eV/Å. Atoms tagged 0 stayed where the potentials put them, and those tagged 2 moved as one body. The undoped stacks' and crystalline oxides' values were calculated beforehand in our DFT code, with the same PAW files. A threshold shift is the vacuum step of a blank, which is the same stack with a layer of HfO₂, less this stack's. The learned potential is poor for open 4f shells, so it melted Y in place of Tb, and only the DFT relaxation tells the two apart. There Tb is trivalent, with its 4f electrons held in the core, so their levels are left out of the gap.", "check_against_measurements": "This method missed its check: for six elements, differences between mean shifts were 0.32 V off, where 0.25 was allowed and predicting no change gives 0.44. That supports a large change's direction, and not its size. The other quantities are unchecked. Measured with Sc alone, in other stacks: −0.05 V for a whole film of its oxide, with fixed charge taken out (Adachi et al., ECS Transactions 11(4), 157, 2007). No measured shift was compared for Tb.", "limits": "There is no silicon channel, gate metal or fixed charge, and the layer was put at the interface by hand. The potentials have no explicit long-range electrostatics. PET-MAD's energies favour large dipoles more than r²SCAN's do, so it probably exaggerates differences between layers. The slab's free faces can set its gap. The melt's height is fixed by an assumed volume for each oxide, which the added thickness mostly repeats.", "note": "This is one small glass. Its step scatters from glass to glass by 0.6 to 1.2 V, depending on the layer, so only the mean of many is a prediction. A state's shares are as our DFT code divides it among the atoms, and another division would give other shares.", "caution": "Some of these results are doubtful; see the notes after them.", "zero_of_the_shifts": "The blank only adds HfO₂ to HfO₂, which should shift nothing, yet its vacuum step lies 0.26 ± 0.05 V from that of the stack with no layer, for an unknown cause. So the zero of these shifts is unsure by about that much, and those from the blank were mostly more negative than the measured ones. This layer's mean shift is negative from the blank and positive from the stack with no layer, so the calculation doesn't show which way it moves a threshold.", "threshold_shift_of_all_cells_V": {"mean": -0.254, "standard_error": 0.078, "cells": 127, "mean_from_the_stack_with_no_layer": 0.014}, "r2SCAN": {"vacuum_step_hafnia_less_silica_eV": -0.63, "slab_gap_eV": 3.881, "highest_filled_state_shares": {"O": 0.93, "Si": 0.0, "Hf": 0.07, "Tb": 0.0, "Sc": 0.0}, "lowest_empty_state_shares": {"O": 0.27, "Si": 0.03, "Hf": 0.01, "Tb": 0.07, "Sc": 0.61}, "threshold_shift_V": 0.176, "largest_force_left_eV_per_angstrom": 0.107, "dopants": {"Sc": {"effective_coordination_number": 4.63, "oxygen_bond_angstrom": 2.056, "share_of_its_oxygens_on_Si": 0.7, "share_of_its_oxygens_on_Hf": 0.2}, "Tb": {"effective_coordination_number": 5.01, "oxygen_bond_angstrom": 2.28, "share_of_its_oxygens_on_Si": 0.48, "share_of_its_oxygens_on_Hf": 0.48}}, "Si_O_Si_bridges": 39, "oxygens_on_one_Si": 18, "O_O_bonds": 0}, "structure_from_the_learned_potentials": {"cell_angstrom": [10.5, 10.5, 29.0], "elements": "O O Si Si Si O O O Si O O Si O O Si O Si O Si Si O O O O O Si O Si O O O O Si O Si Si O O Si O O O O Si O O O O O O Si O O Si O O O O O O Si O Si O Si Si O O O Si Si O O O O O O O Hf O O Hf O Hf O Hf Hf O Hf O Hf Hf O O Hf O O O Hf O O O O O O Hf O O Hf O O Hf O O Hf O Hf O Hf O Hf Hf Hf O Hf O Hf O O O Hf O O O O O O O O O Hf O O Hf Tb Sc O O O O O Tb O O O O Tb O O Tb Tb Sc Tb O", "tags": "11100011100110011011101000011110000000100010011110101111001111101011100022111121112122111221121122212221122111211111211112212211121212112211111211111111111111111111", "positions_angstrom": [[8.488, 0.553, 12.331], [9.238, 2.521, 10.875], [3.733, 6.41, 13.973], [5.177, 0.056, 6.753], [10.236, 8.836, 7.139], [8.065, 0.122, 8.452], [5.291, 1.193, 17.725], [2.335, 5.886, 14.594], [9.82, 10.112, 12.67], [1.141, 4.42, 7.533], [4.697, 5.555, 5.573], [0.169, 3.31, 10.844], [8.259, 0.045, 18.01], [2.021, 5.082, 5.168], [1.091, 3.98, 5.966], [2.782, 1.102, 16.101], [7.909, 8.55, 14.241], [6.965, 6.523, 6.716], [0.53, 8.894, 10.149], [4.525, 4.171, 9.116], [3.172, 5.038, 9.411], [5.476, 10.496, 8.316], [8.591, 6.607, 9.187], [4.266, 1.364, 6.354], [8.49, 2.088, 6.724], [3.159, 6.142, 5.698], [2.283, 10.496, 5.383], [6.692, 0.081, 9.39], [0.82, 9.015, 16.477], [1.297, 2.588, 9.872], [4.9, 6.925, 10.85], [9.384, 10.019, 6.343], [2.674, 8.983, 5.896], [4.204, 9.258, 6.474], [2.622, 1.268, 6.366], [8.585, 3.684, 6.38], [8.774, 4.814, 7.56], [2.877, 6.382, 7.286], [2.634, 1.758, 9.334], [6.706, 0.15, 6.147], [2.934, 7.616, 5.015], [1.292, 8.655, 6.728], [2.129, 8.813, 10.091], [8.154, 0.487, 6.874], [1.854, 2.555, 5.788], [10.326, 7.558, 10.842], [3.882, 2.728, 8.81], [10.488, 0.38, 13.93], [5.194, 4.198, 10.624], [9.471, 7.399, 6.946], [5.198, 5.568, 11.591], [7.084, 4.106, 5.789], [6.17, 9.6, 10.525], [7.908, 1.826, 11.446], [6.452, 8.621, 13.521], [3.816, 7.983, 13.497], [10.009, 3.853, 5.534], [5.543, 4.683, 7.936], [4.581, 10.322, 13.137], [10.187, 4.81, 10.454], [10.068, 6.303, 9.861], [3.849, 5.368, 12.653], [3.175, 2.476, 15.348], [2.164, 1.002, 7.926], [4.983, 9.058, 14.068], [2.068, 5.464, 8.349], [0.909, 6.417, 8.942], [6.838, 1.516, 10.243], [0.842, 3.426, 12.296], [8.352, 6.4, 7.579], [6.032, 5.204, 6.463], [10.206, 9.215, 8.72], [9.444, 3.337, 22.341], [1.938, 10.198, 21.722], [2.072, 1.809, 20.214], [4.607, 1.432, 20.339], [5.904, 6.205, 18.644], [5.073, 8.999, 15.726], [3.38, 8.598, 22.17], [7.711, 4.503, 20.39], [5.768, 9.493, 19.118], [8.829, 4.985, 18.66], [10.022, 8.682, 23.985], [5.973, 3.635, 20.971], [1.968, 1.603, 23.647], [3.149, 1.561, 21.984], [6.563, 10.176, 17.091], [4.841, 5.516, 20.946], [7.255, 5.274, 14.352], [4.197, 3.38, 22.137], [8.755, 1.419, 22.136], [0.761, 0.1, 19.964], [10.235, 5.136, 20.299], [6.879, 4.754, 22.881], [6.007, 10.407, 21.033], [0.581, 0.849, 18.083], [9.834, 7.032, 22.1], [7.281, 7.744, 23.912], [6.006, 6.618, 22.96], [8.019, 9.636, 15.441], [9.949, 10.173, 21.846], [1.573, 3.554, 21.847], [2.049, 8.649, 23.801], [7.87, 9.234, 20.525], [8.721, 6.987, 19.1], [0.695, 6.924, 23.56], [1.792, 6.813, 21.862], [0.306, 8.764, 19.306], [6.889, 7.787, 19.659], [3.823, 6.601, 17.347], [1.961, 5.029, 23.87], [3.552, 1.597, 18.608], [10.412, 3.693, 18.191], [9.794, 1.761, 16.135], [4.051, 5.315, 18.993], [9.833, 1.675, 20.202], [8.788, 5.241, 22.102], [7.075, 8.132, 17.412], [1.148, 3.584, 19.805], [8.001, 7.049, 14.884], [0.86, 6.974, 20.073], [3.092, 5.174, 22.161], [0.58, 3.386, 23.541], [3.573, 2.546, 13.721], [8.451, 8.541, 22.507], [9.964, 1.421, 23.829], [9.279, 1.74, 18.047], [2.376, 5.216, 20.18], [9.552, 5.839, 16.898], [7.448, 10.334, 22.505], [6.112, 3.009, 17.035], [9.985, 5.212, 23.882], [9.132, 8.726, 13.193], [5.465, 8.389, 21.723], [7.462, 6.863, 21.505], [2.849, 7.965, 20.114], [4.01, 6.765, 23.222], [4.376, 0.022, 22.408], [1.779, 3.365, 15.257], [6.607, 4.956, 16.319], [5.727, 6.8, 16.691], [6.964, 1.908, 21.259], [2.736, 10.342, 18.818], [0.756, 10.271, 23.435], [4.098, 8.932, 10.923], [0.81, 0.43, 15.941], [1.286, 6.559, 18.168], [7.858, 3.242, 18.062], [3.384, 0.957, 10.549], [5.198, 3.64, 18.977], [6.494, 5.424, 12.525], [8.495, 1.754, 14.44], [2.612, 3.607, 18.32], [4.323, 3.278, 16.14], [8.55, 3.903, 14.368], [6.924, 2.412, 12.595], [2.535, 8.449, 17.854], [6.888, 1.555, 15.906], [5.1, 6.204, 14.802], [4.854, 1.688, 12.092], [9.43, 8.082, 17.271], [2.209, 4.099, 13.406], [1.03, 4.984, 16.625], [0.149, 10.021, 11.302]]}, "structure_after_r2SCAN": {"cell_angstrom": [10.5, 10.5, 29.0], "elements": "O O Si Si Si O O O Si O O Si O O Si O Si O Si Si O O O O O Si O Si O O O O Si O Si Si O O Si O O O O Si O O O O O O Si O O Si O O O O O O Si O Si O Si Si O O O Si Si O O O O O O O Hf O O Hf O Hf O Hf Hf O Hf O Hf Hf O O Hf O O O Hf O O O O O O Hf O O Hf O O Hf O O Hf O Hf O Hf O Hf Hf Hf O Hf O Hf O O O Hf O O O O O O O O O Hf O O Hf Tb Sc O O O O O Tb O O O O Tb O O Tb Tb Sc Tb O", "tags": "11100011100110011011101000011110000000100010011110101111001111101011100022111121112122111221121122212221122111211111211112212211121212112211111211111111111111111111", "positions_angstrom": [[8.575, 0.648, 12.169], [9.266, 2.571, 10.66], [3.813, 6.578, 13.808], [5.177, 0.056, 6.753], [10.236, 8.836, 7.139], [8.065, 0.122, 8.452], [5.437, 1.437, 17.518], [2.405, 6.085, 14.424], [9.912, 10.23, 12.547], [1.141, 4.42, 7.533], [4.697, 5.555, 5.573], [0.198, 3.343, 10.784], [8.408, 0.324, 17.791], [2.021, 5.082, 5.168], [1.091, 3.98, 5.966], [2.965, 1.332, 15.911], [7.966, 8.756, 14.077], [6.965, 6.523, 6.716], [0.592, 8.91, 10.102], [4.517, 4.176, 9.094], [3.152, 5.016, 9.418], [5.476, 10.496, 8.316], [8.601, 6.619, 9.186], [4.266, 1.364, 6.354], [8.49, 2.088, 6.724], [3.159, 6.142, 5.698], [2.283, 10.496, 5.383], [6.701, 0.093, 9.374], [1.007, 9.273, 16.266], [1.345, 2.646, 9.826], [4.953, 6.959, 10.621], [9.384, 10.019, 6.343], [2.674, 8.983, 5.896], [4.204, 9.258, 6.474], [2.622, 1.268, 6.366], [8.585, 3.684, 6.38], [8.774, 4.814, 7.56], [2.877, 6.382, 7.286], [2.649, 1.77, 9.311], [6.706, 0.15, 6.147], [2.934, 7.616, 5.015], [1.292, 8.655, 6.728], [2.18, 8.804, 9.982], [8.154, 0.487, 6.874], [1.854, 2.555, 5.788], [10.384, 7.592, 10.825], [3.898, 2.732, 8.771], [10.583, 0.532, 13.772], [5.198, 4.209, 10.59], [9.471, 7.399, 6.946], [5.25, 5.658, 11.451], [7.084, 4.106, 5.789], [6.235, 9.616, 10.517], [7.953, 1.903, 11.3], [6.521, 8.814, 13.336], [3.912, 8.151, 13.295], [10.009, 3.853, 5.534], [5.543, 4.683, 7.936], [4.636, 10.522, 13.062], [10.239, 4.868, 10.475], [10.089, 6.342, 9.849], [3.901, 5.528, 12.504], [3.322, 2.708, 15.147], [2.164, 1.002, 7.926], [5.064, 9.236, 13.924], [2.068, 5.464, 8.349], [0.907, 6.436, 8.902], [6.821, 1.565, 10.158], [0.824, 3.397, 12.26], [8.352, 6.4, 7.579], [6.032, 5.204, 6.463], [10.206, 9.215, 8.72], [9.614, 3.597, 22.099], [2.108, 10.458, 21.48], [2.236, 2.082, 19.979], [4.764, 1.685, 20.102], [6.116, 6.432, 18.4], [5.167, 9.16, 15.57], [3.551, 8.858, 21.929], [7.879, 4.758, 20.155], [5.918, 9.739, 18.885], [8.974, 5.236, 18.427], [10.193, 8.942, 23.744], [6.147, 3.895, 20.749], [2.139, 1.863, 23.405], [3.32, 1.822, 21.742], [6.715, 10.425, 16.907], [5.021, 5.784, 20.708], [7.387, 5.462, 14.155], [4.368, 3.64, 21.895], [8.926, 1.679, 21.894], [0.938, 0.356, 19.727], [10.401, 5.392, 20.071], [7.05, 5.014, 22.64], [6.17, 10.672, 20.796], [0.752, 1.111, 17.85], [10.005, 7.292, 21.858], [7.452, 8.005, 23.67], [6.176, 6.878, 22.718], [8.096, 9.894, 15.214], [10.119, 10.433, 21.604], [1.744, 3.814, 21.606], [2.22, 8.91, 23.559], [8.031, 9.498, 20.276], [8.921, 7.235, 18.904], [0.865, 7.184, 23.319], [1.962, 7.074, 21.62], [0.484, 9.026, 19.075], [7.06, 8.039, 19.432], [4.014, 6.828, 17.132], [2.132, 5.289, 23.628], [3.685, 1.847, 18.371], [10.552, 3.95, 17.972], [9.953, 2.01, 15.925], [4.228, 5.566, 18.761], [10.007, 1.939, 19.968], [8.959, 5.502, 21.86], [7.259, 8.385, 17.222], [1.312, 3.848, 19.573], [7.993, 7.276, 14.774], [1.009, 7.234, 19.844], [3.262, 5.434, 21.92], [0.751, 3.646, 23.3], [3.658, 2.778, 13.512], [8.622, 8.801, 22.265], [10.135, 1.681, 23.587], [9.443, 2.007, 17.829], [2.549, 5.474, 19.938], [9.696, 6.086, 16.664], [7.618, 10.595, 22.263], [6.255, 3.239, 16.83], [10.155, 5.472, 23.64], [9.224, 8.845, 13.063], [5.636, 8.65, 21.482], [7.633, 7.126, 21.268], [3.021, 8.22, 19.877], [4.181, 7.025, 22.98], [4.547, 0.282, 22.167], [1.899, 3.548, 15.066], [6.74, 5.161, 16.09], [5.923, 7.045, 16.464], [7.132, 2.166, 21.015], [2.891, 10.598, 18.621], [0.927, 10.531, 23.193], [4.139, 8.974, 10.878], [0.978, 0.678, 15.743], [1.432, 6.837, 17.937], [8.005, 3.486, 17.838], [3.4, 0.956, 10.497], [5.352, 3.885, 18.75], [6.563, 5.557, 12.354], [8.639, 1.96, 14.238], [2.751, 3.878, 18.064], [4.476, 3.527, 15.902], [8.712, 4.138, 14.14], [7.024, 2.542, 12.454], [2.735, 8.7, 17.631], [7.022, 1.798, 15.696], [5.183, 6.401, 14.615], [4.922, 1.839, 11.938], [9.622, 8.312, 17.066], [2.227, 4.267, 13.22], [1.212, 5.238, 16.424], [0.272, 10.088, 11.206]]}, "notes_on_the_results": {"known_limit": "Where our DFT code holds a lanthanide's 4f shell in the core, it uses pslibrary's PAW files with an added f projector. That projector was set by agreement with VASP, so a repeat in VASP isn't wholly independent. "}, "run_times": ["melt and quench of 2 cells with the learned potential PET-MAD, 64 runs (164 atoms): 1,965 to 4,419 s each on 4 vCPUs (AMD EPYC, Intel Xeon).", "r²SCAN relaxation in our DFT code, 128 runs (164 atoms): 109 to 863 s each on 16 vCPUs (AMD EPYC, Intel Xeon).", "HSE06 single point in our DFT code, 4 runs (164 atoms): 542 to 845 s each on 16 vCPUs (AMD EPYC, Intel Xeon)."]}